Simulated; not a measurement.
{"formula": "Mn2OF3", "space_group": "Amm2", "property": "electric field gradients and quadrupole couplings", "method": {"name": "r²SCAN+U (U = 1.7 eV on Mn)", "program": "dft", "known_error": "In our tests on 74 crystals, none a known magnet or with a U, 83 quadrupole couplings lay typically 10% from the measured ones, but small ones can be far off, and in four salts with nearly degenerate d orbitals Fe's Mössbauer splittings were mostly 1.6 to 3 times too large."}, "notes": ["The gradients are for atoms at rest. Vzz is the tensor's principal value of largest size. A coupling is the size of eQVzz/h, for the isotope's tabulated quadrupole moment Q (Stone, IAEA, INDC(NDS)-0833, 2021). A site's number counts its element's sites in the structure's order.", "The gradients are those of the magnetic state, whose order, uneven filling of the orbitals or slight distortion can give a site a gradient or an asymmetry that the structure's symmetry forbids. Where it makes a site's atoms differ, the largest is given. An NQR line leaves out the hyperfine field of that order, which would split it.", "The remaining notes are on the crystal's structure and ground state.", "r²SCAN+U can choose the wrong magnetic order, or give one to a crystal that really has none."], "caution": "Some of these results are doubtful; see the notes after them.", "values": {"sites": {"Mn1": {"Vzz_1e21_V_per_m2": -5.05, "asymmetry": 0.18, "Vzz_axis": "along c (along its bonds to F and O)", "isotope": "55Mn", "quadrupole_coupling_size_MHz": 40.3, "highest_NQR_line_MHz": 12.0}, "Mn2": {"Vzz_1e21_V_per_m2": 2.52, "asymmetry": 0.04, "Vzz_axis": "along c (along its bonds to F and O)", "isotope": "55Mn", "quadrupole_coupling_size_MHz": 20.1, "highest_NQR_line_MHz": 6.02}, "Mn3": {"Vzz_1e21_V_per_m2": -4.51, "asymmetry": 0.47, "Vzz_axis": "towards a neighbouring O", "isotope": "55Mn", "quadrupole_coupling_size_MHz": 36.0, "highest_NQR_line_MHz": 10.4}, "Mn4": {"Vzz_1e21_V_per_m2": -2.95, "asymmetry": 0.1, "Vzz_axis": "along c (along its bonds to F and O)", "isotope": "55Mn", "quadrupole_coupling_size_MHz": 23.5, "highest_NQR_line_MHz": 7.04}, "Mn5": {"Vzz_1e21_V_per_m2": 3.37, "asymmetry": 0.13, "Vzz_axis": "along c", "isotope": "55Mn", "quadrupole_coupling_size_MHz": 26.9, "highest_NQR_line_MHz": 8.03}, "O1": {"Vzz_1e21_V_per_m2": -9.19, "asymmetry": 0.1, "isotope": "17O", "quadrupole_coupling_size_MHz": 5.69, "highest_NQR_line_MHz": 1.7}, "O2": {"Vzz_1e21_V_per_m2": -11.1, "asymmetry": 0.08, "isotope": "17O", "quadrupole_coupling_size_MHz": 6.88, "highest_NQR_line_MHz": 2.06}, "O3": {"Vzz_1e21_V_per_m2": -9.56, "asymmetry": 0.13, "isotope": "17O", "quadrupole_coupling_size_MHz": 5.92, "highest_NQR_line_MHz": 1.77}, "F1": {"Vzz_1e21_V_per_m2": -6.82, "asymmetry": 0.33}, "F2": {"Vzz_1e21_V_per_m2": -8.24, "asymmetry": 0.62}, "F3": {"Vzz_1e21_V_per_m2": -7.37, "asymmetry": 0.56}, "F4": {"Vzz_1e21_V_per_m2": 7.94, "asymmetry": 0.94}, "F5": {"Vzz_1e21_V_per_m2": -6.77, "asymmetry": 0.5}}}, "structure": {"cell": {"a": 12.544, "b": 6.956, "c": 6.609}, "sites": [["Mn", "2a", 0, 0, 0], ["Mn", "2b", 0.5, 0, 0.0784], ["Mn", "4c", 0.1246, 0, 0.5354], ["Mn", "4c", 0.2486, 0, 0.0733], ["Mn", "4c", 0.3745, 0, 0.5433], ["O", "2a", 0, 0, 0.7017], ["O", "2b", 0.5, 0, 0.3678], ["O", "4c", 0.2473, 0, 0.3696], ["F", "2a", 0, 0, 0.3147], ["F", "2b", 0.5, 0, 0.764], ["F", "4c", 0.2546, 0, 0.7575], ["F", "8f", 0.1253, 0.2063, 0.0353], ["F", "8f", 0.3768, 0.1948, 0.0661]], "relaxed_in": "r²SCAN+U (U = 1.7 eV on Mn)", "starting_structure": "a calculated one from the Materials Project"}, "ground_state": {"method": "r²SCAN+U", "program": "dft", "energy_above_hull_meV_per_atom": 50, "magnetic_order": "ferromagnetic", "kind_of_order_is_decided_in_this_method": false}, "notes_on_the_results": {"notes": ["By Löwdin's projections, Mn1's d orbitals hold 5.14 electrons, and dxy + dx²−y² − (dxz + dyz)/2 − dz² is +0.02, with z along the axis of Vzz; Mn3's d orbitals hold 4.99 electrons, and dxy + dx²−y² − (dxz + dyz)/2 − dz² is +0.23, with z along the axis of Vzz; Mn5's d orbitals hold 5.04 electrons, and dxy + dx²−y² − (dxz + dyz)/2 − dz² is +0.11, with z along the axis of Vzz. These counts move charge from anions to cations, so they compare only between sites with like neighbours, and to about 0.03 electron. A positive imbalance makes Vzz more positive, but uneven p orbitals, which aren't counted, often outweigh it.", "At O1, O2, O3, F1, F2, F3, F4 and F5, a coarser mesh of k-points may change the gradient by up to a quarter, or by 0.04 × 10²¹ V/m² where it is small.", "Where the asymmetry is near 1, Vzz's sign and axis say little.", "The remaining notes are on the crystal's structure and ground state.", "Another structure of this formula, one from the Materials Project in space group Imma, lies 19 meV per atom below the crystal.", "The electrons with a U may settle in several states, and this is the lowest that a search found in this cell.", "The crystal comes out as a metal with its U, which suits insulators: a U favours moments, and an order of charges or orbitals that would open a gap can be missed."]}, "run_times": {"this_property": ["r²SCAN+U single point with electric field gradients, 2 runs (24 atoms, spin-polarised): 3.8 min (324 k-points) and 6.2 min (672 k-points) on 16 vCPUs (Intel Xeon).", "r²SCAN+U single point (24 atoms, 324 k-points, spin-polarised): 3.8 min on 16 vCPUs (Intel Xeon).", "Together these used 3.7 vCPU-hours."]}}